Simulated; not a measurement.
{"formula": "KIn(SeO4)2", "space_group": "R-3", "property": "electric field gradients and quadrupole couplings", "method": {"name": "r²SCAN", "program": "dft", "known_error": "In our tests on 74 crystals, 83 quadrupole couplings of various elements lay typically 10% from the measured ones, and within 25% four times in five, though small ones can be far off."}, "notes": ["The gradients are for atoms at rest. Vzz is the tensor's principal value of largest size. A coupling is the size of eQVzz/h, for the isotope's tabulated quadrupole moment Q (Stone, IAEA, INDC(NDS)-0833, 2021). A site's number counts its element's sites in the structure's order.", "Spin–orbit coupling is left out, which can move the gradients at and beside In. In our tests it moved some heavy elements' by next to nothing, and Bi's in Bi₂Se₃ by over half.", "The remaining notes are on the crystal's structure and ground state.", "The gap in r²SCAN is typically 20 to 30% too narrow, by our tests."], "values": {"sites": {"K": {"Vzz_1e21_V_per_m2": 1.86, "asymmetry": 0.0, "isotope": "39K", "quadrupole_coupling_size_MHz": 2.71, "highest_NQR_line_MHz": 1.36}, "In": {"Vzz_1e21_V_per_m2": -2.08, "asymmetry": 0.0, "Vzz_axis": "along c", "isotope": "115In", "quadrupole_coupling_size_MHz": 38.9, "highest_NQR_line_MHz": 6.48}, "Se": {"Vzz_1e21_V_per_m2": -6.87, "asymmetry": 0.0}, "O1": {"Vzz_1e21_V_per_m2": 18.0, "asymmetry": 0.0, "isotope": "17O", "quadrupole_coupling_size_MHz": 11.1, "highest_NQR_line_MHz": 3.34}, "O2": {"Vzz_1e21_V_per_m2": 17.2, "asymmetry": 0.3, "isotope": "17O", "quadrupole_coupling_size_MHz": 10.7, "highest_NQR_line_MHz": 3.15}}}, "structure": {"cell": {"a": 5.069, "c": 24.292}, "sites": [["K", "3a", 0, 0, 0], ["In", "3b", 0, 0, 0.5], ["Se", "6c", 0, 0, 0.2425], ["O", "6c", 0, 0, 0.3089], ["O", "18f", 0.0086, 0.3125, 0.2197]], "relaxed_in": "r²SCAN", "starting_structure": "a calculated one from the Alexandria database"}, "ground_state": {"method": "r²SCAN", "program": "dft", "energy_above_hull_meV_per_atom": 0, "magnetic_order": "none"}, "notes_on_the_results": {"notes": ["By Löwdin's projections, In's p orbital along the axis of Vzz holds 0.38 electrons, and the two across it 0.37 each on average. These counts move charge from anions to cations, so they compare only between sites with like neighbours, and to about 0.03 electron. In our tests an imbalance of under 0.2 electron followed the gradient poorly."]}, "run_times": {"this_property": ["r²SCAN single point with electric field gradients (12 atoms, 242 k-points): 13 s on 4 vCPUs (Intel Xeon).", "r²SCAN single point (12 atoms, 242 k-points): 17 s on 4 vCPUs (Intel Xeon).", "Together these used 2.0 vCPU-minutes."]}}